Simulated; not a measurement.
{"formula": "CaSnGeO5", "space_group": "C2/c", "property": "relaxed structure and formation energy", "method": {"name": "r²SCAN", "program": "dft", "known_error": "On oxides and halides in our tests, it missed measured formation enthalpies by 0.07 eV per atom and volumes by 1% on average. Its competing phases and elements may have used one too. Put on one zero, their energies agreed within 0.13 meV per atom in nine of ten, but about one magnetic run in fifty ended in another state."}, "notes": ["A learned potential took the relaxation's first steps, and DFT finished it. No distortion of lower symmetry was looked for, except any that an order of spins or orbitals brings, so the crystal may be unstable against one.", "The values with spin–orbit coupling rest on a further run, with no atom moved. All the others leave it out.", "The hull is built from a list of measured and predicted phases of these elements, in the same method. Most of those were relaxed by a learned potential and then loosely by DFT, which in a few left the potential's cell as it was.", "A label such as O1 counts that element's sites, in the structure's order.", "Our list of phases has no other structure of this formula, so none was compared.", "The gap in r²SCAN is typically 20 to 30% too narrow, by our tests."], "caution": "Some of these results are doubtful; see the notes after them.", "values": {"formation_energy_eV_per_atom": -2.302, "energy_above_hull_meV_per_atom": 0, "cohesive_energy_eV_per_atom": 5.23, "band_gap_eV": 3.43, "gap_is_direct": true, "least_direct_gap_eV": 3.43, "density_g_per_cm3": 5.03, "volume_Å3_per_atom": 12.86, "magnetic_order": "none", "formation_energy_with_spin_orbit_eV_per_atom": -2.298, "band_gap_with_spin_orbit_eV": 3.44, "least_direct_gap_with_spin_orbit_eV": 3.44, "dimensions_of_bonding": 3, "is_polar": false, "nearest_neighbours_Å": {"Ge–O": 1.76, "Sn–O": 1.97, "Ca–O": 2.25}, "neighbours": {"Ca": "9 O (7 at 2.25 to 2.71 and 2 at 3.23 Å) and 1 Ge at 3.17 Å [4 more O at 3.84 to 3.93 Å]", "Sn": "6 O (2 at 1.97, 2 at 2.09 and 2 at 2.11 Å) [SnO₆ octahedron, angles 83 to 97°]", "Ge": "4 O at 1.76 Å [GeO₄ tetrahedron, angles 101 to 115°]", "O1": "2 Sn at 1.97 Å (134° apart) and 1 Ca at 2.25 Å", "O2": "1 Ge at 1.76 Å, 1 Sn at 2.11 Å (Ge–O–Sn 125°) and 2 Ca at 2.44 and 2.71 Å", "O3": "1 Ge at 1.76 Å, 1 Sn at 2.09 Å (Ge–O–Sn 135°) and 2 Ca at 2.46 and 3.23 Å"}, "shortest_distances_of_other_pairs_Å": {"Sn–Ge": 3.43, "Ca–Sn": 3.5, "Sn–Sn": 3.63}, "lowest_mixture_of_other_formulas": [{"formula": "CaGeO3", "space_group": "I4_1/a", "share_of_atoms": 0.625, "formation_energy_eV_per_atom": -2.536, "structure_is_from": "the Materials Project"}, {"formula": "SnO2", "space_group": "P4_2/mnm", "share_of_atoms": 0.375, "formation_energy_eV_per_atom": -1.869, "structure_is_from": "the Materials Project"}], "energy_above_that_mixture_meV_per_atom": -16}, "structure": {"cell": {"a": 6.788, "b": 9.097, "c": 7.264, "beta": 113.49}, "sites": [["Ca", "4e", 0, 0.3324, 0.25], ["Sn", "4a", 0, 0, 0], ["Ge", "4e", 0, 0.6807, 0.25], ["O", "4e", 0, 0.085, 0.25], ["O", "8f", 0.1132, 0.2098, 0.6179], ["O", "8f", 0.1796, 0.4417, 0.9232]], "relaxed_in": "r²SCAN", "before_relaxation": {"source": "a calculated one from the Alexandria database", "space_group": "C2/c", "cell": {"a": 6.898, "b": 9.201, "c": 7.366, "beta": 113.76}, "sites": [["Ca", "4e", 0, 0.3319, 0.25], ["Sn", "4a", 0, 0, 0], ["Ge", "4e", 0, 0.6803, 0.25], ["O", "4e", 0, 0.0858, 0.25], ["O", "8f", 0.1125, 0.2108, 0.6174], ["O", "8f", 0.179, 0.4435, 0.9217]]}}, "notes_on_the_results": {"notes": ["In a separate calculation of its elastic constants at 0 K, a strain lowered the structure's energy, so it came out mechanically unstable. These values are for it undistorted.", "The formation energy is relative to fcc Ca, grey Sn, diamond Ge and O₂ molecules.", "The relaxed crystal is itself among the listed phases, one from Alexandria.", "No moments survive from a start with parallel spins.", "The band gap is direct, at Γ."]}, "run_times": {"relaxation_and_ground_state": ["The learned potential PET-MAD, first guess at the structure, which DFT may not use (16 atoms): 22 s on 4 vCPUs (AMD EPYC).", "r²SCAN single point, 2 runs (16 atoms): 10 s (30 k-points) and 16 s (48 k-points, spin-polarised) on 4 vCPUs (AMD EPYC).", "r²SCAN single point (16 atoms, 192 k-points): 11 s on 16 vCPUs (AMD EPYC).", "r²SCAN relaxation (16 atoms, 48 k-points, 6 steps): 8 s on 16 vCPUs (AMD EPYC).", "r²SCAN single point with band energies (16 atoms, 48 k-points, bands at 116 k-points): 11 s on 16 vCPUs (AMD EPYC).", "r²SCAN single point with band energies (16 atoms, 48 k-points, bands at 27 k-points): 14 s on 4 vCPUs (AMD EPYC).", "r²SCAN+SOC single point with band energies (16 atoms, 30 k-points, bands at 11 k-points): 10 s on 16 vCPUs (AMD EPYC).", "Together these used 15 vCPU-minutes."]}}